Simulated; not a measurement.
{"formula": "Ag5Au4Al", "space_group": "P-1", "property": "relaxed structure and formation energy", "method": {"name": "r²SCAN", "program": "dft", "known_error": "On alloys and other crystals with few anions or none in our tests, it missed measured formation enthalpies by 0.05 eV per atom and volumes by 1.5% on average. Its competing phases and elements may have used any of our builds. Put on one zero, their energies agreed within 0.13 meV per atom in nine of ten, but about one magnetic run in fifty ended in another state."}, "notes": ["A learned potential took the relaxation's first steps, and DFT finished it. No distortion of lower symmetry was looked for, except any that an order of spins or orbitals brings, so the crystal may be unstable against one.", "The values with spin–orbit coupling rest on a further run, with no atom moved. All the others leave it out.", "The hull is built from a list of measured and predicted phases of these elements, in the same method. Most of those were relaxed by a learned potential and then loosely by DFT, which in a few left the potential's cell as it was.", "In our tests the cohesive energies of 22 transition metals missed by 0.4 eV per atom on average, and a compound carries its elements' errors in proportion.", "The states at the Fermi level are averaged over about 0.1 eV.", "A label such as Ag1 counts that element's sites, in the structure's order.", "The formation energy is relative to fcc Ag, fcc Au and fcc Al.", "Our list of phases has no other structure of this formula, so none was compared."], "values": {"formation_energy_eV_per_atom": -0.109, "energy_above_hull_meV_per_atom": 33, "cohesive_energy_eV_per_atom": 3.27, "band_gap_eV": 0.0, "states_at_fermi_level_per_eV_per_atom": 0.26, "unenhanced_sommerfeld_coefficient_mJ_per_K2_per_mol_of_atoms": 0.61, "density_g_per_cm3": 13.14, "volume_Å3_per_atom": 17.11, "magnetic_order": "none", "formation_energy_with_spin_orbit_eV_per_atom": -0.11, "band_gap_with_spin_orbit_eV": 0.0, "states_at_fermi_level_with_spin_orbit_per_eV_per_atom": 0.27, "dimensions_of_bonding": 3, "is_polar": false, "nearest_neighbours_Å": {"Au–Al": 2.72, "Ag–Ag": 2.81, "Ag–Au": 2.82}, "neighbours": {"Ag1": "6 Ag (2 at 2.81, 2 at 2.83 and 2 at 2.92 Å), 4 Au at 2.90 Å and 2 Al at 2.91 Å [cuboctahedron]", "Ag2": "4 Ag at 2.81 to 3.05 Å, 7 Au at 2.85 to 2.97 Å and 1 Al at 2.92 Å [cuboctahedron]", "Ag3": "6 Au at 2.82 to 2.91 Å, 5 Ag at 2.83 to 2.96 Å and 1 Al at 2.98 Å [cuboctahedron]", "Au1": "1 Al at 2.72 Å, 8 Ag at 2.82 to 2.97 Å and 3 Au (1 at 2.94, 1 at 3.02 and 1 at 3.09 Å) [cuboctahedron]", "Au2": "2 Al at 2.76 and 2.93 Å, 3 Au (1 at 2.85, 1 at 2.94 and 1 at 3.02 Å) and 7 Ag at 2.88 to 2.91 Å [cuboctahedron]", "Al": "6 Au (2 at 2.72, 2 at 2.76 and 2 at 2.93 Å) and 6 Ag (2 at 2.91, 2 at 2.92 and 2 at 2.98 Å) [cuboctahedron]"}, "lowest_mixture_of_other_formulas": [{"formula": "Ag3Au", "space_group": "Pm-3m", "share_of_atoms": 0.48, "formation_energy_eV_per_atom": -0.059, "structure_is_from": "the Materials Project"}, {"formula": "Au7Al4", "space_group": "P2_1/m", "share_of_atoms": 0.275, "formation_energy_eV_per_atom": -0.349, "structure_is_from": "our own calculations"}, {"formula": "Ag4Au3", "space_group": "Immm", "share_of_atoms": 0.245, "formation_energy_eV_per_atom": -0.074, "structure_is_from": "Alexandria"}], "energy_above_that_mixture_meV_per_atom": 33}, "structure": {"cell": {"a": 4.925, "b": 5.814, "c": 6.467, "alpha": 76.34, "beta": 75.29, "gamma": 76.64}, "sites": [["Ag", "1a", 0, 0, 0], ["Ag", "2i", 0.2067, 0.2947, 0.6046], ["Ag", "2i", 0.3953, 0.0935, 0.2058], ["Au", "2i", 0.192, 0.7846, 0.6151], ["Au", "2i", 0.3886, 0.5993, 0.1925], ["Al", "1c", 0, 0.5, 0]], "relaxed_in": "r²SCAN", "before_relaxation": {"source": "a calculated one from the Alexandria database", "space_group": "P-1", "cell": {"a": 4.96, "b": 5.874, "c": 6.542, "alpha": 76.64, "beta": 75.11, "gamma": 77.13}, "sites": [["Ag", "1a", 0, 0, 0], ["Ag", "2i", 0.2076, 0.2934, 0.6038], ["Ag", "2i", 0.3956, 0.0935, 0.2054], ["Au", "2i", 0.1922, 0.783, 0.617], ["Au", "2i", 0.3865, 0.6003, 0.193], ["Al", "1c", 0, 0.5, 0]]}}, "notes_on_the_results": {"notes": ["No lower state came from starting with parallel spins."]}, "run_times": {"relaxation_and_ground_state": ["The learned potential PET-MAD, first guess at the structure, which DFT may not use (10 atoms): 13 s on 4 vCPUs (Intel Xeon).", "r²SCAN single point (10 atoms, 60 k-points, spin-polarised): 21 s on 4 vCPUs (AMD EPYC).", "r²SCAN single point, 4 runs (10 atoms): from 8 s (196 k-points, light settings) to 19 s (560 k-points) on 16 vCPUs (AMD EPYC), summing to 52 s.", "r²SCAN relaxation, 2 runs (10 atoms, 7 steps): 25 s (240 k-points) and 45 s (560 k-points) on 16 vCPUs (AMD EPYC).", "r²SCAN single point with band energies (10 atoms, 240 k-points, bands at 664 k-points): 26 s on 16 vCPUs (AMD EPYC).", "r²SCAN single point with density of states (10 atoms, 120 k-points, 960-point k-mesh for the density of states): 16 s on 16 vCPUs (AMD EPYC).", "r²SCAN+SOC single point with density of states (10 atoms, 120 k-points, 960-point k-mesh for the density of states): 70 s on 16 vCPUs (AMD EPYC).", "Together these used 65 vCPU-minutes."]}}